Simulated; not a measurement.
{"formula": "Ni5SnSe2", "space_group": "I4/mmm", "property": "band gap", "method": {"name": "HSE06, without phonons or spin–orbit coupling", "program": "dft", "known_error": "In our tests HSE06 left no gap in two magnets that are measured to have one of about 1 eV or more."}, "notes": ["The calculation keeps the crystal's symmetry, so it could miss a gap that needs orbitals or charges to order, or atoms to pair."], "caution": "The crystal's structure or ground state is in some doubt; see the notes after the results.", "values": {"band_gap_eV": 0.0, "sizes_of_the_largest_moments_within_atomic_spheres_μB": {"Ni": 0.58}}, "structure": {"cell": {"a": 3.664, "c": 18.136}, "sites": [["Ni", "2a", 0, 0, 0], ["Ni", "8g", 0, 0.5, 0.102], ["Sn", "2b", 0, 0, 0.5], ["Se", "4e", 0, 0, 0.1801]], "relaxed_in": "r²SCAN+rVV10", "starting_structure": "a calculated one from the Alexandria database"}, "ground_state": {"method": "r²SCAN+rVV10", "program": "dft", "energy_above_hull_meV_per_atom": 0, "band_gap_eV": 0.0, "band_gap_with_spin_orbit_eV": 0.0, "magnetic_order": "antiferromagnetic", "kind_of_order_is_decided_in_this_method": false}, "notes_on_the_results": {"notes": ["The remaining notes are on the crystal's structure and ground state.", "The magnetic order is undecided, since the lowest states are too close to rank with confidence. DFT often gives a metal weak moments that the real one lacks, so this one's may not be real."]}, "run_times": {"this_property": ["HSE06 single point with band energies, 2 runs (8 atoms, 144 k-points, bands at 6 k-points, spin-polarised): 74 s to 1.7 min each on 16 vCPUs (AMD EPYC).", "PBEsol+U single point, 2 runs (8 atoms, 25 k-points, spin-polarised): 6 to 8 s each on 4 vCPUs (Intel Xeon).", "PBEsol+U search for the lowest filling of the orbitals (8 atoms, 25 k-points, spin-polarised, light settings): 38 s on 4 vCPUs (Intel Xeon).", "Together these used 50 vCPU-minutes."]}}